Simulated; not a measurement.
{"what": "The passage of one Y atom through monolayer 1H-MoTe₂ with no defect.", "series": ["Metals through monolayer 1H-MoTe₂ with no defect (the metal changes)", "Y through openings in monolayer 1H-MoTe₂ (the opening changes)", "Y through sheets with no defect (the sheet changes)"], "method": "Plane-wave PAW DFT in our DFT code, with a smooth cutoff about 450 eV, Gaussian smearing of 0.01 eV, a dipole correction and a search for lower electronic states at each minimum and top. Structures, and every value that names no other method, are from r²SCAN+rVV10 on Γ alone, at its own lattice constant. The values of HSE06+rVV10, rev-vdW-DF2, RPBE are single points at those structures, and not their own minima or saddles. HSE06's rVV10 has our DFT code's own fitted damping. RPBE has no dispersion. Each value under energies includes the change that r²SCAN+rVV10 gave on a Γ-centred 3×3 k-mesh. The periodic cell is neutral, with one guest, and the sheet free-standing, with no substrate, metal film or field. Energies are static, with no zero-point or thermal terms, and with collinear spin and no spin–orbit coupling.", "search": "The learned potential PET-MAD-S 1.6 proposed the structures: it dropped the atom on up to ten spots of each face (or of one, where they're alike) and put it at 16 random places in the sheet, all within 2.6 Å of the cell's middle, and relaxed 8 ways through, of which 2 had their minima relaxed in DFT. The minima and tops given here were then relaxed in r²SCAN+rVV10, with every atom free and the cell fixed, the tops by a climbing elastic band. The atom was also dropped on any of the usual sites that those lacked in r²SCAN+rVV10 itself. The path is the lowest over all those hops, which may be joined through copies by symmetry. Hops that looked far lower than the highest weren't climbed. No search was made for a path on which one of the sheet's atoms goes on in the guest's place, so a lower route may exist.", "lab_check": "The barriers are unchecked, as we found no measured one for a metal's passage through a known opening. Against related measurements, mostly on supported sheets or bulk crystals, r²SCAN+rVV10 missed two of our marks. Taking a top under the free atom's energy plus 0.3 eV as passable, it gave 4 of 5 reported outcomes (3 of them inferred with DFT's help), but not the only one that was blocked, Au at bilayer silica. For K on graphene it gave a binding 46% (0.46 eV) stronger, and a height just over 7% lower, than those on graphite, against marks of 25% and 7%. It met our marks on 6 bond lengths in graphene's holes (1.2% off on average; 4 are EXAFS fits of N-doped carbon powders) and on adatoms' sites and magnetism (5 of 6 right, but not Co's site).", "known_errors": "The search can miss a lower path or minimum. A second one, with other random starts and twice the effort, moved 5 of 58 random cases' barriers by over 0.1 eV: one down by 0.4 eV (53%), and four up by 8 to 14%. Another learned potential led DFT to a barrier over 0.1 eV lower in 2 of 27 (by 4 to 5%), and to such a deeper minimum in 1 of 28 (by 7% of its binding). Cells about twice as large moved 10 barriers by 0.05 eV on average (1.5% of their mean, but 45% of the smallest), and their binding energies by up to 7%, though the cases that depend most on the k-mesh weren't among them. In 4 cases VASP, on the same structures, differed by up to 0.02 eV in the barrier (at most 8%) and up to 0.13 eV in the binding energy (29% of that one).", "definitions": "A minimum counts if the guest has pulled none of the sheet's atoms from its place, or else only where no other was found. A landing is the lowest such one that an atom dropped from that side relaxed into, which can lie within the sheet, or at which the proposed paths stopped at over 2.3 Å from the middle on that side, if the way from there has the same top. A barrier is the path's top over that landing, so it leaves out the energy to get away again afterwards. The binding energy is the free atom's and the empty sheet's, less that of the deepest minimum that counts, which needn't lie on the path. A height is over the sheet's middle plane, as that lies about the atom. The solid metal is hcp Y.", "empty_sheet": {"cell": "Mo21Te42", "unstrained_lattice_constant_A": 3.54, "faces_are_alike": true, "widest_straight_channel_radius_to_the_nuclei_A": 2.04, "cell_moment_muB": {"r²SCAN+rVV10": 0.0, "HSE06+rVV10": 0.0, "rev-vdW-DF2": 0.0, "RPBE": 0.0}, "highest_filled_and_lowest_empty_level_from_the_upper_vacuum_eV": {"r²SCAN+rVV10": [-5.07, -3.9], "HSE06+rVV10": [-5.31, -3.77]}}, "free_atom_moment_muB": {"r²SCAN+rVV10": 1.0, "HSE06+rVV10": 1.0, "rev-vdW-DF2": 1.0, "RPBE": 1.0}, "outcome": "A trap lies on the path, out of which the atom has to climb about 2.2 eV in r²SCAN+rVV10, more than the barrier from above. In r²SCAN+rVV10 the cell's moment is 3 μB at the upper landing and 1 at the top, so the barrier assumes that the spin changes freely on the way. In its deepest minimum the guest has taken the site of one Mo, which it has pushed 2.0 Å away. That minimum still counts, as that atom keeps at least half of its bonds.", "energies": {"barrier_from_above_eV": {"r²SCAN+rVV10": 0.87, "HSE06+rVV10": 0.24, "rev-vdW-DF2": 1.07, "RPBE": 1.19}, "binding_energy_eV": {"r²SCAN+rVV10": 3.28, "HSE06+rVV10": 3.94, "rev-vdW-DF2": 3.03, "RPBE": 2.2}, "top_over_the_free_atom_eV": {"r²SCAN+rVV10": -1.15, "HSE06+rVV10": -1.77, "rev-vdW-DF2": -0.81, "RPBE": -0.12}, "top_over_the_deepest_minimum_eV": {"r²SCAN+rVV10": 2.13, "HSE06+rVV10": 2.17, "rev-vdW-DF2": 2.22, "RPBE": 2.08}, "deepest_minimum_over_the_solid_metal_eV": {"r²SCAN+rVV10": 1.05}, "top_over_the_solid_metal_eV": {"r²SCAN+rVV10": 3.19}}, "agreement": {"barrier_from_above": "The 4 functionals span 0.95 eV (109% of r²SCAN+rVV10's value), and agree on the sign.", "binding_energy": "The 4 functionals span 1.74 eV (53% of r²SCAN+rVV10's value), and agree on the sign.", "top_over_the_free_atom": "The 4 functionals span 1.65 eV (143% of r²SCAN+rVV10's value), and agree on the sign."}, "landing_from_above": {"height_A": 3.85, "nearest_neighbours_A": {"Te": [2.96, 2.96, 2.96]}, "guest_hirshfeld_moment_muB": 1.33, "guest_bader_charge_e": 1.06, "largest_move_of_a_sheet_atom_A": 0.06, "cell_moment_muB": {"r²SCAN+rVV10": 3.0, "HSE06+rVV10": 3.0, "rev-vdW-DF2": 3.0, "RPBE": 3.0}, "highest_filled_and_lowest_empty_level_from_the_upper_vacuum_eV": {"r²SCAN+rVV10": [-3.78, -3.55], "HSE06+rVV10": [-3.97, -3.53]}}, "deepest_minimum": {"height_A": 0.0, "nearest_neighbours_A": {"Mo": [2.66, 3.12, 3.15], "Te": [2.8, 2.8, 3.17, 3.17, 3.18, 3.18]}, "guest_hirshfeld_moment_muB": 0.14, "guest_bader_charge_e": 1.55, "sheet_bonds_opened": ["Mo–Te from 2.72 to 4.96 Å", "Mo–Te from 2.72 to 4.96 Å"], "sheet_bonds_made": ["Mo–Mo from 3.54 to 2.53 Å", "Mo–Te from 4.46 to 2.76 Å", "Mo–Te from 4.46 to 2.76 Å", "Mo–Mo from 3.54 to 2.53 Å"], "largest_move_of_a_sheet_atom_A": 1.96, "cell_moment_muB": {"r²SCAN+rVV10": 1.0, "HSE06+rVV10": 1.0, "rev-vdW-DF2": 1.0, "RPBE": 1.0}, "highest_filled_and_lowest_empty_level_from_the_upper_vacuum_eV": {"r²SCAN+rVV10": [-4.86, -4.24], "HSE06+rVV10": [-5.15, -4.11]}}, "top_of_the_path": {"height_A": 2.73, "nearest_neighbours_A": {"Te": [2.79, 2.8, 2.8], "Mo": [3.2]}, "guest_hirshfeld_moment_muB": 0.09, "guest_bader_charge_e": 1.63, "sheet_bonds_opened": ["Mo–Te from 2.72 to 4.79 Å"], "sheet_bonds_made": ["Mo–Mo from 3.54 to 2.73 Å", "Mo–Te from 4.46 to 2.89 Å", "Mo–Mo from 3.54 to 2.72 Å"], "largest_move_of_a_sheet_atom_A": 1.42, "cell_moment_muB": {"r²SCAN+rVV10": 1.0, "HSE06+rVV10": 1.0, "rev-vdW-DF2": 1.0, "RPBE": 1.0}, "highest_filled_and_lowest_empty_level_from_the_upper_vacuum_eV": {"r²SCAN+rVV10": [-4.19, -3.74], "HSE06+rVV10": [-4.48, -3.66]}, "energy_of_bending_the_sheet_alone_eV": 3.99}, "path": {"about": "From above to below, in r²SCAN+rVV10, without the finer mesh. Energies count from the landing from above, and the images' include the smearing's entropy.", "steps": [{"minimum_eV": 0.0, "height_A": 3.85, "nearest_neighbours_A": {"Te": [2.96, 2.96, 2.96]}}, {"hop": "climbed", "top_eV": 0.79, "images_height_A": [3.85, 3.4, 3.24, 2.73, 1.86, 1.4, 0.81, 0.35, 0.0], "images_eV": [0.0, 0.52, 0.71, 0.79, 0.41, 0.12, -0.45, -1.12, -1.39], "images_cell_moment_muB": [3.0, 1.0, 1.0, 1.0, 1.0, 1.0, 1.0, 1.0, 1.0]}, {"minimum_eV": -1.39, "height_A": 0.0, "nearest_neighbours_A": {"Mo": [2.66, 3.12, 3.15], "Te": [2.8, 2.8, 3.17, 3.17, 3.18, 3.18]}}, {"hop": "a copy of another by symmetry", "top_eV": 0.79, "images_height_A": [-0.0, -0.35, -0.81, -1.4, -1.86, -2.73, -3.24, -3.4, -3.85], "images_eV": [-1.39, -1.12, -0.45, 0.12, 0.41, 0.79, 0.71, 0.52, 0.0], "images_cell_moment_muB": [1.0, 1.0, 1.0, 1.0, 1.0, 1.0, 1.0, 1.0, 3.0]}, {"minimum_eV": 0.0, "height_A": -3.85, "nearest_neighbours_A": {"Te": [2.96, 2.96, 2.96]}}], "higher_paths_tops_eV": [0.93, 0.93]}, "structures": {"about": "Cartesian positions in Å, from r²SCAN+rVV10, of the guest and of 24 of the sheet's atoms about its way.", "cell": [[15.928, 3.065, 0.0], [-10.619, 12.261, 0.0], [0.0, 0.0, 18.0]], "empty": ["Mo 0.00 2.04 0.00", "Te 1.77 1.02 1.80", "Te 1.77 1.02 -1.80", "Te 0.00 4.09 1.80", "Te 0.00 4.09 -1.80", "Mo 3.54 2.04 0.00", "Mo -3.54 -4.09 0.00", "Te -1.77 -5.11 1.80", "Te -1.77 -5.11 -1.80", "Mo -5.31 -1.02 0.00", "Te -3.54 -2.04 1.80", "Te -3.54 -2.04 -1.80", "Te -5.31 1.02 1.80", "Te -5.31 1.02 -1.80", "Mo 0.00 -4.09 0.00", "Mo -1.77 -1.02 0.00", "Te 0.00 -2.04 1.80", "Te 0.00 -2.04 -1.80", "Mo -3.54 2.04 0.00", "Te -1.77 1.02 1.80", "Te -1.77 1.02 -1.80", "Mo 1.77 -1.02 0.00", "Te 3.54 -2.04 1.80", "Te 3.54 -2.04 -1.80"], "landing_from_above": ["Y -1.77 -1.02 3.89", "Mo 0.04 2.06 0.00", "Te 1.78 1.03 1.81", "Te 1.77 1.03 -1.81", "Te 0.01 4.10 1.79", "Te 0.00 4.09 -1.80", "Mo 3.53 2.04 0.00", "Mo -3.53 -4.13 0.00", "Te -1.77 -5.12 1.82", "Te -1.77 -5.11 -1.81", "Mo -5.34 -0.99 0.00", "Te -3.59 -2.07 1.81", "Te -3.53 -2.04 -1.76", "Te -5.32 1.02 1.82", "Te -5.31 1.02 -1.82", "Mo -0.01 -4.12 0.00", "Mo -1.77 -1.02 0.05", "Te 0.05 -2.07 1.81", "Te -0.01 -2.04 -1.76", "Mo -3.58 2.05 0.00", "Te -1.77 1.08 1.81", "Te -1.77 1.01 -1.76", "Mo 1.80 -0.99 0.00", "Te 3.56 -2.04 1.80", "Te 3.54 -2.04 -1.80"], "deepest_minimum": ["Y -1.15 -1.34 0.00", "Mo 0.07 2.11 0.00", "Te 1.78 0.96 1.78", "Te 1.78 0.96 -1.78", "Te 0.03 4.13 1.79", "Te 0.03 4.13 -1.79", "Mo 3.51 2.02 0.00", "Mo -3.52 -4.19 0.00", "Te -1.69 -5.12 1.78", "Te -1.69 -5.12 -1.78", "Mo -5.69 -1.25 0.00", "Te -3.66 -2.12 1.80", "Te -3.66 -2.12 -1.80", "Te -5.32 1.02 1.76", "Te -5.32 1.02 -1.76", "Mo 0.16 -4.21 0.00", "Mo -3.47 -0.04 0.00", "Te 0.41 -2.29 2.12", "Te 0.41 -2.29 -2.12", "Mo -3.54 2.49 0.00", "Te -1.78 1.18 1.80", "Te -1.78 1.18 -1.80", "Mo 1.96 -1.10 0.00", "Te 3.68 -2.08 1.82", "Te 3.68 -2.08 -1.82"], "top_of_the_path": ["Y -1.73 -1.04 2.96", "Mo 0.15 2.30 -0.01", "Te 1.82 1.13 1.86", "Te 1.75 0.90 -1.69", "Te 0.07 4.30 1.78", "Te 0.07 4.18 -1.91", "Mo 3.55 2.04 -0.02", "Mo -3.67 -4.34 -0.02", "Te -1.80 -5.19 1.86", "Te -1.64 -5.03 -1.69", "Mo -5.55 -1.25 -0.09", "Te -3.90 -2.38 1.80", "Te -3.64 -2.20 -1.77", "Te -5.12 0.90 1.64", "Te -5.17 0.93 -1.79", "Mo 0.12 -4.18 0.27", "Mo -2.99 -0.32 0.11", "Te 0.63 -2.42 2.44", "Te -0.48 -1.76 -0.82", "Mo -3.48 2.35 -0.09", "Te -1.66 1.51 1.80", "Te -1.69 1.19 -1.77", "Mo 1.90 -1.06 0.27", "Te 3.78 -2.08 1.90", "Te 3.43 -2.05 -1.71"]}, "run_times": ["relaxation with r²SCAN+rVV10 in our DFT code (3 atoms): 9 s on 8 vCPUs (AMD EPYC).", "starting structures, relaxed by the learned potential PET-MAD-S 1.6 (63 atoms): 33 s on 4 vCPUs (AMD EPYC).", "r²SCAN+rVV10 relaxations in our DFT code, with searches for lower electronic states, 9 runs (63 to 64 atoms): 117 to 1,769 s each on 16 vCPUs (AMD EPYC, Intel Xeon).", "a search for resting places and paths, by the learned potential PET-MAD-S 1.6 (64 atoms): 1,199 s on 8 vCPUs (Intel Xeon).", "r²SCAN+rVV10 climbing elastic band in our DFT code, with a search for lower electronic states at its top, 4 runs (64 atoms): 1,221 to 2,221 s each on 16 vCPUs (AMD EPYC).", "single points in our DFT code, with searches for lower electronic states, by r²SCAN+rVV10, rev-vdW-DF2, RPBE, 5 runs (1 to 64 atoms): 77 to 1,123 s each on 16 vCPUs (AMD EPYC).", "HSE06+rVV10 single point in our DFT code, started from r²SCAN+rVV10's, with searches for lower electronic states, 5 runs (1 to 64 atoms): 18 to 147 s each on one H200.", "single points in our DFT code, with searches for lower electronic states, by r²SCAN+rVV10 (63 atoms): 220 s on 16 vCPUs (AMD EPYC).", "r²SCAN+rVV10 relaxation of the solid metal in our DFT code (2 atoms): 39 s on 8 vCPUs (AMD EPYC)."]}